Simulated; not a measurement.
{"formula": "Mg2SnSiP4", "space_group": "I-4", "property": "point defect", "of": {"defect": "Sn vacancy"}, "method": {"name": "r²SCAN supercell at one k-point, searched from several starting structures in PBEsol, corrected for its size, and set against HSE06's band edges", "program": "VASP 6.6.1, with our DFT code for the band edges and the permittivity, and pydefect 0.10.1 for the correction", "known_error": "This sort of defect wasn't checked systematically, but donors' levels deeper than 0.1 eV were 0.4 eV from measured ones on average, and anion vacancies' 0.6 eV; formation energies were 0.5 eV off for Schottky and Frenkel pairs, nearly all in halides, and a like calculation of neutral oxygen vacancies was 0.8 eV off."}, "notes": ["Charges from +4 to −4 were calculated, in a supercell of 48 atoms whose images lie 10.7 Å apart. There, at one mean-value k-point, away from Γ, VASP relaxed 58 defect structures with PBEsol, and then, with r²SCAN, the best at each charge that the defect held. A relaxation stops, often at its first step in the second functional, once it is predicted to gain under 4 meV more in the first or 8 meV in the second, and that gain is counted. One that runs out of steps may have up to 50 meV left. The size correction (after Kumagai and Oba) uses a static permittivity of 10.3 to 10.9 by axis.", "The remaining notes are on the crystal's structure and ground state.", "The gap in r²SCAN is typically 20 to 30% too narrow, by our tests."], "caution": "Some of these results are doubtful; see the notes after them.", "structure": {"cell": {"a": 5.8, "c": 10.888}, "sites": [["Mg", "2a", 0, 0, 0], ["Mg", "2c", 0, 0.5, 0.25], ["Sn", "2b", 0, 0, 0.5], ["Si", "2d", 0, 0.5, 0.75], ["P", "8g", 0.2287, 0.273, 0.8661]], "relaxed_in": "r²SCAN", "starting_structure": "a calculated one from the Open Quantum Materials Database"}, "values": {"host_band_gap_eV": 2.34, "stable_charges": [2, 1, 0, -3], "further_charges_may_be_stable": true, "transition_levels": [{"charges": "+2/+1", "above_valence_band_eV": 1.0, "below_conduction_band_eV": 1.34}, {"charges": "+1/0", "above_valence_band_eV": 1.09, "below_conduction_band_eV": 1.25}, {"charges": "0/-3", "above_valence_band_eV": 2.08, "below_conduction_band_eV": 0.26}], "formation_energy_with_fermi_level_at_valence_band_top_eV": {"+4": 1.8, "+3": 1.16, "+2": 0.88, "+1": 1.89, "0": 2.98, "-1": 5.25, "-2": 7.17, "-3": 9.23, "-4": 11.57}, "formation_energy_with_fermi_level_in_mid_gap_eV": 2.98, "growth_for_these_energies": {"favours_the_defect": "most", "chemical_potentials_from_elements_at_0_K_eV": {"Sn": -0.04}, "in_equilibrium_with": ["solid MgSnP₂ from the Materials Project", "solid Mg₃P₂ from the Materials Project", "solid MgP₄ from the Materials Project"]}, "opposite_growth": {"chemical_potentials_from_elements_at_0_K_eV": {"Sn": 0.0}, "in_equilibrium_with": ["elemental Sn"], "adds_to_formation_energy_eV": 0.04}, "unpaired_electrons": {"+2": 0, "+1": 1, "0": 0, "-3": 1}, "capture_of_a_carrier": {"charge_before": 1, "captures": "electron", "zero_phonon_line_eV": 1.25, "relaxation_energy_eV": 0.6, "mean_phonon_energy_meV": 23, "huang_rhys_factor": 25.7, "classical_barrier_to_nonradiative_capture_eV": 0.17, "emission_peak_if_radiative_eV": 0.65, "emission_width_at_300_K_eV": 0.43}}, "ground_state": {"method": "r²SCAN", "program": "our DFT code", "energy_above_hull_meV_per_atom": 4, "magnetic_order": "none"}, "notes_on_the_results": {"notes": ["Aligned by the mean electrostatic potential, HSE06's valence-band top lies 0.29 eV below r²SCAN's, and its conduction-band bottom 0.08 eV above r²SCAN's, whose gap is 1.97 eV with the supercell's settings. These values leave out spin–orbit coupling, which hardly changes the ground state's gap. Unless it is said below, a deep level stays put while those edges move, so its depth changes by that edge's shift.", "The level (0/−3) takes more than one electron at once (negative U), and there the charge −1 lies 0.19 eV higher and −2 lies 0.02 eV higher.", "At a charge of −3, with one unpaired electron and 71% of the atoms' spin on two P, its 4 nearest P (at first 2.52 Å away) move about 0.15 Å inwards. At a charge of 0, one P atom nearby moves 2.6 Å, into the empty site, and then has 3 P at 2.23 to 2.29 Å. At a charge of +1, with one unpaired electron and 48% of the atoms' spin on one Si, one P atom nearby moves 2.6 Å, into the empty site, and then has 3 P at 2.23 to 2.27 Å. At a charge of +2, one P atom nearby moves 2.5 Å, into the empty site, and then has 3 P at 2.23 to 2.27 Å.", "At a charge of −2 it or the atoms near it can rearrange, but the best such structure that was found misses being stable by 0.02 eV where it comes nearest: one P atom nearby moves 2.1 Å, into the empty site, and then has 2 P at 2.22 to 2.25 Å and 1 Mg at 2.68 Å.", "These energies put the crystal 4 meV per atom above its competing phases of other formulas, which is within the functional's error, so it is taken as level with them, which narrows the chemical potentials' range or fixes them.", "At a charge of +1 the defect can capture an electron from the conduction-band bottom, which frees 1.25 eV. The atoms then move, by 5.1 amu^½ Å in mass-weighted distance, and give 0.60 eV to phonons, so the emission peaks at 0.65 eV. Of that relaxation, 0.04 eV is the correction for the cell's size, mostly for the ions' polarisation beyond it. The motion and its forces are only those within the cell. By the forces that set off that motion, the phonons' mean energy is 23 meV, and so the Huang–Rhys factor is 26. That makes the band 0.28 eV wide at half its height in the cold, and 0.43 eV at 300 K. The two states' parabolas cross 0.17 eV up, which is the classical barrier to capture without light. Any error in HSE06's gap passes into these energies. Stiff modes rule the phonons' mean energy, so the Huang–Rhys factor is a lower bound. In our tests in GaN, this method's emission peaks were 0.15 to 0.9 eV too low.", "At a charge of +4 at least one starting structure didn't settle, or rearranged the whole cell, and is left out. At a charge of −2 or above, the vacancy's holes can bond the anions around it in many ways. So further starting structures brought those anions together, or moved one towards the empty site. The most promising new structures, if any, were also relaxed in r²SCAN, and count where it finds them clearly lower. A still lower one isn't ruled out. That near the conduction-band bottom, and at so high a charge, (0/−3) may not lie in the gap at all, given the error of the correction for the cell's size.", "With the Fermi level at the conduction-band bottom, Mg on Sn's site and a distant vacancy of Mg together cost 2.6 eV less, so there this vacancy may turn into such a pair. With the Fermi level at the conduction-band bottom, Si on Sn's site and a distant vacancy of Si together cost 1.0 eV less, so there this vacancy may turn into such a pair. The closed shell at a charge of −4 didn't come out stable, but may be, since in r²SCAN the size correction and the valence-band top's move to HSE06's come to over two thirds of its level's height.", "The size correction reaches 4.0 eV, so the energy at a charge of −3 and −4 is less sure. The charge +1 is stable by only 0.04 eV, which is within this method's error, so it may not be stable at all. At a charge of 0, +1 and +2 it has in effect become P on Sn's site beside a vacancy of P. No barrier to that change was calculated, so a plain vacancy may persist, with other levels. Only the nearest neighbours are listed, so longer bonds may be left out."]}, "run_times": {"this_property": ["Our DFT code, r²SCAN single point (8 atoms, 4×4×4 k-mesh): 6 s on 4 vCPUs (AMD EPYC).", "Our DFT code, HSE06 single point with band energies (8 atoms, 4×4×4 k-mesh, bands at 2 k-points): 41 s on 16 vCPUs (AMD EPYC).", "Our DFT code, r²SCAN single point with band energies (8 atoms, 5×5×5 k-mesh, bands at 4 k-points): 9 s on 4 vCPUs (AMD EPYC).", "Our DFT code, r²SCAN DFPT Γ-point phonons, permittivity and Born charges with their ground state (8 atoms, 75 k-points, further k-points of its own for the field's response): 23 s on 16 vCPUs (AMD EPYC).", "pydefect, finite-size charge corrections, 59 runs: 2 to 4 s each on 4 vCPUs (AMD EPYC), summing to 2.4 min.", "Its runs, timed or not, include those on the perfect crystal, and any on an element, but not those behind its hull of competing phases."]}}